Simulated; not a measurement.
{"title": "HF replacing OCH₃ on (*O)₃Si(OCH₃), with NH₃ as the proton's relay, on α-cristobalite SiO₂(101) with 4.9 OCH₃ per nm²", "sort": "exchange of an end group", "process": "chemical etching, by neutral molecules or atoms in a vacuum, with no ions, light or solvent", "equation": "(*O)₃Si(OCH₃) + HF(g) + NH₃(g) → (*O)₃SiF + CH₃OH(g) + NH₃(g)", "notation": "A star marks an atom that is bound to the rest of the solid, a dot a dangling bond, and (g) one molecule or atom in the gas.", "surface": "α-cristobalite SiO₂(101) with 4.9 OCH₃ per nm².", "molecules": ["HF, hydrogen fluoride", "NH₃, ammonia"], "series": [{"series": "A molecule breaks one of a surface atom's bonds (the etchant: HF; the surface: α-cristobalite SiO₂(101) with 4.9 OCH₃ per nm²; the site: 1; the bond: to OCH₃; the atom's end groups: (OCH₃); the atom's bonds to the solid: 3)", "what_changes": "the proton's relay", "here": "NH₃"}], "method": {"slab": "The slab was cut from the bulk crystal, with two sheets of tetrahedra. Its lowest layers are held at the bulk's places, and their cut bonds are capped with H. Its top was annealed with the learned potential PET-MAD-S 1.6, and r²SCAN+rVV10 then chose among several forms. For this record DFT relaxed all but the 40 held atoms of the slab's 136 (Si₃₂C₈H₃₂O₆₄), in a periodic cell of 12.86 by 12.86 Å at 99° (1.63 nm²) that is 25 Å high. The cell's sides and the held atoms' places were set beforehand, with our DFT code, another plane-wave PAW code.", "dft": "Plane-wave PAW DFT in VASP 6.6.1, with a cutoff of 500 eV, the Γ point alone, Gaussian smearing of 0.01 eV and a dipole correction. Each gas is one molecule in a box, at the same cutoff. The PAW datasets are VASP's C_GW_new, F_GW_new, H_GW, N_GW_new, O_GW_new and Si, whose projectors are applied in real space on slabs. Structures were converged on r²SCAN+rVV10's own forces, to 0.03 eV/Å unless a doubt says otherwise, by our optimiser, in which a learned potential only chooses the next point. Each energy is then a single point from a fresh start, with its total moment held at a whole number. Where a closed shell on a slab had orbitals that polarise easily, or a narrow gap, a start with opposed moments was tried too, and a triplet if that won, if the gap was narrow or, in r²SCAN+rVV10, if one atom had filled and empty levels close together. A molecule with a small gap was tried at other total moments. Other methods began from r²SCAN+rVV10's moments, and on a slab kept an open shell's total. The lowest state is given, and that search can miss a lower one. The values in HSE06-D3(BJ), rev-vdW-DF2 and RPBE are such single points on r²SCAN+rVV10's structures, and not those methods' own minima or saddles. RPBE has no dispersion term, so can put a state that dispersion binds, as it does a large adsorbed molecule, far too high. Short launches in RPBE start each run, seed its spins, and print the charges of r²SCAN+rVV10's orbitals, which they then hold still. Their energies and forces, of which VASP can warn, aren't used. HSE06's exact exchange is on VASP's coarser grid (PRECFOCK = Fast), which by an estimate puts about 1% of such cases off by 0.02 to 0.05 eV, or over 10% of a small value.", "search": "Paths were searched with the potential PET-MAD (PET-MAD-S 1.6, learned from r²SCAN without spin), with D3(BJ) added. From 1 choice of reacting atoms it relaxed 212 poses with the bonds half made, tried to climb from 28 of them to saddles, and drove the bonds from 16 other starts, and found 22 paths, repeats included. 4 of the lowest paths were then tried in DFT. The record gives one that runs downhill from the gas if there is one, and otherwise the lowest, preferring those without side reactions. Each saddle has a negative curvature in DFT, and was followed down on both sides. A lower path, or another reaction altogether, may exist. Any barrier between the gas and the path's start wasn't searched for in DFT. Beside those counts, a second search from 40 new starts, with another learned potential, offered DFT two further paths. The lowest product was also sought by a second search, from new starts. Adsorbed forms were then sought again, by 236 relaxations on PET-MAD, this time also keeping those in which a proton passes to a base. DFT relaxed none of the new forms. DFT also relaxed an adsorbed form that an earlier search had met on this surface, for this step or another. That gave the adsorbed complex, in which one gas lies 5.2 Å from the nearest of the surface's reacting atoms.", "clusters": "A value “on a cluster” is the slab's in HSE06-D3(BJ), plus the named method's less HSE06-D3(BJ)'s on CH10FNO4Si, which is cut from each structure around the reacting atoms, with H on its 3 cut bonds. A gas is its own cluster. Those runs are PySCF's, all-electron and scalar-relativistic (X2C), with density fitting and no counterpoise correction. The functionals are in x2c-TZVPPall with added diffuse functions, and the VV10 and rVV10 terms are evaluated on densities that were converged without them. CCSD(T) is on restricted Hartree–Fock orbitals in x2c-TZVPPall, with a frozen core, and without the empty natural orbitals that MP2 and HSE06 hardly fill. MP2 adds those orbitals and the step to x2c-QZVPPall with diffuse functions, without extrapolating. Whatever the cluster leaves out, such as most of a molecule's binding by dispersion, stays the hybrid's. As a test of the cut, the change from r²SCAN+rVV10 to HSE06-D3(BJ) in the reaction energy differs by 0.02 eV between cluster and slab, or 6% of that value. In six steps of deposition, ωB97M-V's values on a cluster lay a mean 0.07 eV (6%) from its values on the whole slab in our DFT code, mostly binding more, and 0.19 eV (25%) for one adsorption.", "zero_point_terms": "They are harmonic, from the vibrations of 15 atoms at and around the reacting bonds, with all the others held. DFT's are from central differences of 0.03 Å, which soften the turning of an X–H, so that a free H₂'s or HF's reads up to about 200i cm⁻¹. "}, "known_errors": ["Where 17 saddles from the same search were set against experiments, mostly for small molecules on silicon and metals, r²SCAN+rVV10's energy from the gas was off by 0.38 eV on average (70% of their mean size), and too low in 16. Against seven measured activation energies of eliminations from silanes, halodisilanes and germanes in the gas, r²SCAN+rVV10 with zero-point terms was off by 0.18 eV on average (8%), and missed our mark on the changes between like reactions (0.28 eV off, or about 100% of their mean size). On those molecules ωB97M-V (7%) and CCSD(T) (5%) met our marks. The highest step of one atom's removal didn't predict the measured activation energies of eight whole etches of Si and SiO₂, and missed our mark. Three of those, all by halogens or their atoms, had a stage for which no path to a stable product was found, and the other five were off by 0.8 eV on average (about 80%). These checks, and any counts of repeated searches, are from calculations in our DFT code, another code. The quickest 26 of 28 steps that were searched afresh in both codes had the same sort of outcome, though in one a search found only a part of the path. Their r²SCAN+rVV10 barriers and other energies differed by a mean 0.018 eV (under 2%), and by at most 0.05 eV but for two reaction energies (0.13 and 0.28 eV), whose searches probably found different products. The other 2 weren't compared.", "In a random 44 steps with a whole barrier, a harder search from another seed moved that by a mean 0.04 eV (3%), and lowered no highest saddle by over 0.05 eV, but in two it found only a barrier 0.3 or 0.5 eV (5 or 48%) higher. Of eight with a partial or stray path, it lowered one by 1.05 eV (75% of those barriers' mean). Of 11 with no barrier, it gave a saddle in one. ", "Energies are electronic ones, extrapolated to no smearing, with no zero-point, thermal or entropy terms and no spin–orbit coupling. They hold for this slab and coverage, and the slab's size wasn't varied for this case.", "A lower adsorbed form may still lie nearby. "], "doubts": ["Some of these results are doubtful; see the notes after them."], "reacting_bonds": {"mechanism_searched": "The reacting Si atom gains F, and the O atom from which it parts gains H. The proton goes by way of NH₃, which takes it and gives up one of its own.", "site_and_mechanism": "by a relay", "bonds_to_form": ["Si81–F137", "N139–H138", "O117–H140"], "bonds_to_break": ["F137–H138", "N139–H140", "Si81–O117"]}, "outcome": "Two saddles were found on the path. The step's largest rise is from the adsorbed complex to the products apart.", "values": [{"quantity": "barrier, for a part of the step", "definition": "The energy of saddle 2 less that of the adsorbed complex. It's the path's largest rise from a minimum to a later saddle. The path itself starts 0.11 eV above the latter, and no barrier between those two was calculated.", "eV": {"r²SCAN+rVV10": 0.47, "CCSD(T) on a cluster": null, "HSE06-D3(BJ)": 0.56, "rev-vdW-DF2": 0.51, "RPBE": 0.92, "ωB97M-V on a cluster": null}, "agreement": "The slab's 3 methods with dispersion span 0.09 eV, or 19% of r²SCAN+rVV10's value.", "zero_point_term_to_add_eV": {"r²SCAN+rVV10": 0.0}}, {"quantity": "saddle's energy from the gas, for a part of the step", "definition": "The energy of saddle 2 less that of the reactants apart. It's negative where the saddle lies below the gas's level.", "eV": {"r²SCAN+rVV10": -0.73, "CCSD(T) on a cluster": -0.37, "HSE06-D3(BJ)": -0.49, "rev-vdW-DF2": -0.59, "RPBE": 0.57, "ωB97M-V on a cluster": -0.46}, "agreement": "The slab's 3 methods with dispersion agree on the sign, and span 0.24 eV, or 33% of r²SCAN+rVV10's value. RPBE, without dispersion, has the opposite sign to r²SCAN+rVV10.", "zero_point_term_to_add_eV": {"r²SCAN+rVV10": 0.16}}, {"quantity": "reverse barrier, for a part of the step", "definition": "The energy of saddle 2 less that of the path's end. It's the largest such rise on the way back from the path's end.", "eV": {"r²SCAN+rVV10": 0.37, "CCSD(T) on a cluster": 0.6, "HSE06-D3(BJ)": 0.53, "rev-vdW-DF2": 0.42, "RPBE": 1.27, "ωB97M-V on a cluster": 0.51}, "agreement": "The slab's 3 methods with dispersion span 0.16 eV, or 43% of r²SCAN+rVV10's value.", "zero_point_term_to_add_eV": {"r²SCAN+rVV10": -0.01}}, {"quantity": "largest rise", "definition": "Each method's own largest rise from one state to a later one, between the reactants and the products, among the states that it calculated. In r²SCAN+rVV10 it's from the adsorbed complex to the products apart.", "eV": {"r²SCAN+rVV10": 0.92, "CCSD(T) on a cluster": null, "HSE06-D3(BJ)": 0.82, "rev-vdW-DF2": 0.87, "RPBE": 0.92, "ωB97M-V on a cluster": null}, "agreement": "The slab's 3 methods with dispersion span 0.10 eV, or 11% of r²SCAN+rVV10's value.", "zero_point_term_to_add_eV": {"r²SCAN+rVV10": -0.11}}, {"quantity": "adsorption energy", "definition": "The energy of the adsorbed complex less that of the reactants apart. It's negative where the gas binds, before it reacts. Only places near the reacting sites were searched.", "eV": {"r²SCAN+rVV10": -1.2, "CCSD(T) on a cluster": null, "HSE06-D3(BJ)": -1.06, "rev-vdW-DF2": -1.09, "RPBE": -0.34, "ωB97M-V on a cluster": null}, "agreement": "The slab's 3 methods with dispersion agree on the sign, and span 0.14 eV, or 12% of r²SCAN+rVV10's value. RPBE, without dispersion, has the same sign as r²SCAN+rVV10.", "zero_point_term_to_add_eV": {"r²SCAN+rVV10": 0.16}}, {"quantity": "reaction energy", "definition": "The energy of the products apart less that of the reactants apart. It's negative where the step releases energy. The surface after was relaxed from this path's end, and may not be in its lowest form.", "eV": {"r²SCAN+rVV10": -0.28, "CCSD(T) on a cluster": -0.23, "HSE06-D3(BJ)": -0.23, "rev-vdW-DF2": -0.23, "RPBE": -0.55, "ωB97M-V on a cluster": -0.23}, "agreement": "The slab's 3 methods with dispersion agree on the sign, and span 0.05 eV, or 18% of r²SCAN+rVV10's value. RPBE, without dispersion, has the same sign as r²SCAN+rVV10.", "zero_point_term_to_add_eV": {"r²SCAN+rVV10": 0.05}}, {"quantity": "reaction energy before anything leaves", "definition": "The energy of the path's end less that of the reactants apart.", "eV": {"r²SCAN+rVV10": -1.11, "CCSD(T) on a cluster": -0.97, "HSE06-D3(BJ)": -1.02, "rev-vdW-DF2": -1.01, "RPBE": -0.7, "ωB97M-V on a cluster": -0.98}, "agreement": "The slab's 3 methods with dispersion agree on the sign, and span 0.10 eV, or 9% of r²SCAN+rVV10's value. RPBE, without dispersion, has the same sign as r²SCAN+rVV10.", "zero_point_term_to_add_eV": {"r²SCAN+rVV10": 0.17}}, {"quantity": "desorption energy of what leaves", "definition": "The energy of the products apart less that of the path's end. It includes the surface's relaxation afterwards, and no barrier to it was searched for.", "eV": {"r²SCAN+rVV10": 0.83, "CCSD(T) on a cluster": 0.73, "HSE06-D3(BJ)": 0.79, "rev-vdW-DF2": 0.78, "RPBE": 0.15, "ωB97M-V on a cluster": 0.74}, "agreement": "The slab's 3 methods with dispersion agree on the sign, and span 0.05 eV, or 6% of r²SCAN+rVV10's value. RPBE, without dispersion, has the same sign as r²SCAN+rVV10.", "zero_point_term_to_add_eV": {"r²SCAN+rVV10": -0.12}}], "notes": ["Where two minima follow each other on the path, the saddle between them wasn't located. They can differ in conformation or in bonding.", "A separate search over sites and conformers found no product of this equation alone that lies more than 0.05 eV below this path's.", "No rate is given, since the barrier or the vibrations that were calculated don't support one.", "CCSD(T) on a cluster gave no energy for the adsorbed complex. That calculation wasn't run.", "ωB97M-V on a cluster gave no energy for the adsorbed complex. That calculation wasn't run."], "states": {"about": "All of these are r²SCAN+rVV10's, unless a key names another method. An atom's number is its place in the cell, and a bonded neighbour is any atom within about 1.3 times the sum of the covalent radii, which at a saddle can be a mere contact. Energies count from the surface before the step, with any arriving gas far away. An imaginary wavenumber is from DFT's curvature along a direction that the optimiser's model gave, so its size is roughly a lower limit. Stiff vibrations are the harmonic ones above 1300 cm⁻¹, of the atoms around the reacting bonds alone. A slab's gap and edges are those of the whole thin slab at its k-points, surface states and underside included, so they aren't the material's own. Where a molecule has no bound empty level, its LUMO is a state of its box. The dipole is the whole cell's, and is positive where its positive end is on top. Bader's charges are from VASP's smooth valence density, in basins that critic2 found, and in tests lay up to 0.23 e from those of our DFT code (about 6% of Si's, and 10% of H's). ", "in_order": [{"state": "the surface before the step", "is": "a minimum", "lengths_Å": {"Si81–O117": 1.62}, "stiff_vibrations_per_cm": [1469, 1485, 1501, 3005, 3083, 3107], "bonded_neighbours_Å": {"Si81": "O78 1.61, O117 1.62, O85 1.62, O57 1.62", "O117": "C121 1.43, Si81 1.62"}, "bader_charges_e": {"Si81": 3.24, "O117": -1.4}, "gap_eV": {"r²SCAN+rVV10": 6.24, "HSE06-D3(BJ)": 6.95}, "band_edges_from_the_vacuum_eV": {"r²SCAN+rVV10": {"highest_filled": -6.72, "lowest_empty": -0.48}, "HSE06-D3(BJ)": {"highest_filled": -7.59, "lowest_empty": -0.64}}, "dipole_e_Å": 0.73, "angles_deg": {"Si81–O117–C121": 123}}, {"state": "the first arriving gas", "is": "a molecule of HF", "lengths_Å": {"F137–H138": 0.92}, "stiff_vibrations_per_cm": [4055], "bonded_neighbours_Å": {"F137": "H138 0.92", "H138": "F137 0.92"}, "bader_charges_e": {"F137": -0.77, "H138": 0.77}, "homo_lumo_gap_eV": {"r²SCAN+rVV10": 9.72, "HSE06-D3(BJ)": 10.73}}, {"state": "the second arriving gas", "is": "a molecule of NH₃", "lengths_Å": {"N139–H140": 1.01}, "stiff_vibrations_per_cm": [1663, 1665, 3449, 3570, 3574], "bonded_neighbours_Å": {"N139": "H141 1.01, H140 1.01, H142 1.01", "H140": "N139 1.01"}, "bader_charges_e": {"N139": -1.23, "H140": 0.41}, "homo_lumo_gap_eV": {"r²SCAN+rVV10": 6.21, "HSE06-D3(BJ)": 6.75}}, {"state": "the adsorbed complex", "is": "a minimum off the path, the lowest that was found with the gas whole, which may lie at another site", "energy_eV": -1.2, "lengths_Å": {"N139–H138": 1.54, "F137–H138": 1.0, "N139–H140": 1.02, "H140–O100": 2.07, "H141–O99": 2.21}, "bonded_neighbours_Å": {"O99": "C103 1.43, Si75 1.62", "O100": "C104 1.43, Si76 1.63", "F137": "H138 1.00", "H138": "F137 1.00", "N139": "H142 1.01, H141 1.02, H140 1.02", "H140": "N139 1.02", "H141": "N139 1.02"}, "bader_charges_e": {"O99": -1.41, "O100": -1.4, "F137": -0.84, "H138": 0.73, "N139": -1.28, "H140": 0.47, "H141": 0.47, "sum over the atoms from the gas": -0.02}, "gap_eV": {"r²SCAN+rVV10": 6.07, "HSE06-D3(BJ)": 6.84}, "dipole_e_Å": 0.65}, {"state": "the path's start", "is": "a minimum", "energy_eV": -1.09, "lengths_Å": {"Si81–F137": 4.0, "N139–H138": 1.48, "O117–H140": 3.62, "F137–H138": 1.02, "N139–H140": 1.01, "Si81–O117": 1.62}}, {"state": "saddle 1", "is": "a saddle", "energy_eV": -0.75, "lengths_Å": {"Si81–F137": 2.15, "N139–H138": 1.19, "O117–H140": 3.56, "F137–H138": 1.24, "N139–H140": 1.01, "Si81–O117": 1.63}, "angles_deg": {"H138–F137–Si81": 100, "O117–Si81–F137": 82, "F137–H138–N139": 175, "H140–N139–H138": 113, "N139–H140–O117": 52, "Si81–O117–H140": 104}, "bonded_neighbours_Å": {"Si81": "O85 1.63, O117 1.63, O78 1.64, O57 1.68, F137 2.15", "O117": "C121 1.41, Si81 1.63", "F137": "H138 1.24, Si81 2.15", "H138": "N139 1.19, F137 1.24", "N139": "H140 1.01, H142 1.02, H141 1.03, H138 1.19", "H140": "N139 1.01"}, "bader_charges_e": {"Si81": 3.25, "O117": -1.39, "F137": -0.81, "H138": 0.64, "N139": -1.36, "H140": 0.47}, "gap_eV": {"r²SCAN+rVV10": 5.35, "HSE06-D3(BJ)": 5.94}, "dipole_e_Å": 1.15}, {"state": "intermediate 1", "is": "a minimum", "energy_eV": -0.83, "lengths_Å": {"Si81–F137": 1.8, "N139–H138": 1.07, "O117–H140": 3.84, "F137–H138": 1.49, "N139–H140": 1.01, "Si81–O117": 1.66}}, {"state": "intermediate 2", "is": "a minimum", "energy_eV": -0.86, "lengths_Å": {"Si81–F137": 1.7, "N139–H138": 1.01, "O117–H140": 1.5, "F137–H138": 4.24, "N139–H140": 1.09, "Si81–O117": 1.73}}, {"state": "saddle 2", "is": "a saddle", "energy_eV": -0.73, "lengths_Å": {"Si81–F137": 1.66, "N139–H138": 1.01, "O117–H140": 1.18, "F137–H138": 3.33, "N139–H140": 1.32, "Si81–O117": 1.89}, "angles_deg": {"H138–F137–Si81": 110, "O117–Si81–F137": 81, "F137–H138–N139": 58, "H140–N139–H138": 113, "N139–H140–O117": 176, "Si81–O117–H140": 105}, "bonded_neighbours_Å": {"Si81": "O85 1.64, O57 1.67, O78 1.68, O117 1.89, F137 1.66", "O117": "H140 1.18, C121 1.42, Si81 1.89", "F137": "Si81 1.66", "H138": "N139 1.01", "N139": "H138 1.01, H141 1.02, H142 1.02, H140 1.32", "H140": "O117 1.18, N139 1.32"}, "bader_charges_e": {"Si81": 3.26, "O117": -1.29, "F137": -0.86, "H138": 0.46, "N139": -1.34, "H140": 0.6}, "gap_eV": {"r²SCAN+rVV10": 5.84, "HSE06-D3(BJ)": 6.44}, "dipole_e_Å": 1.11}, {"state": "intermediate 3", "is": "a minimum", "energy_eV": -0.74, "lengths_Å": {"Si81–F137": 1.64, "N139–H138": 1.01, "O117–H140": 1.07, "F137–H138": 3.4, "N139–H140": 1.52, "Si81–O117": 1.98}}, {"state": "the path's end", "is": "a minimum", "energy_eV": -1.11, "lengths_Å": {"Si81–F137": 1.58, "N139–H138": 1.01, "O117–H140": 0.99, "F137–H138": 3.82, "N139–H140": 1.86, "Si81–O117": 5.22}, "bonded_neighbours_Å": {"Si81": "F137 1.58, O57 1.61, O78 1.61, O85 1.61", "O117": "H140 0.99, C121 1.41", "F137": "Si81 1.58", "H138": "N139 1.01", "N139": "H142 1.01, H138 1.01, H141 1.02", "H140": "O117 0.99"}, "bader_charges_e": {"Si81": 3.26, "O117": -1.23, "F137": -0.85, "H138": 0.42, "N139": -1.28, "H140": 0.66}, "gap_eV": {"r²SCAN+rVV10": 4.7, "HSE06-D3(BJ)": 5.67}, "dipole_e_Å": 0.25}, {"state": "the surface after the step", "is": "a minimum", "lengths_Å": {"Si81–F137": 1.58}, "bonded_neighbours_Å": {"Si81": "F137 1.58, O57 1.61, O78 1.61, O85 1.61", "F137": "Si81 1.58"}, "bader_charges_e": {"Si81": 3.26, "F137": -0.84}, "gap_eV": {"r²SCAN+rVV10": 6.23, "HSE06-D3(BJ)": 7.09}, "band_edges_from_the_vacuum_eV": {"r²SCAN+rVV10": {"highest_filled": -6.84, "lowest_empty": -0.61}, "HSE06-D3(BJ)": {"highest_filled": -7.7, "lowest_empty": -0.61}}, "dipole_e_Å": 0.58}, {"state": "the first leaving gas", "is": "a molecule of CH₄O", "lengths_Å": {"O117–H140": 0.96}, "stiff_vibrations_per_cm": [1369, 1468, 1488, 1502, 2986, 3040, 3114, 3809], "bonded_neighbours_Å": {"O117": "H140 0.96, C121 1.42", "H140": "O117 0.96"}, "bader_charges_e": {"O117": -1.17, "H140": 0.61}, "homo_lumo_gap_eV": {"r²SCAN+rVV10": 6.36, "HSE06-D3(BJ)": 7.05}}, {"state": "the second leaving gas", "is": "a molecule of NH₃", "lengths_Å": {"N139–H138": 1.01}, "stiff_vibrations_per_cm": [1661, 1662, 3443, 3564, 3565], "bonded_neighbours_Å": {"H138": "N139 1.01", "N139": "H142 1.01, H141 1.01, H138 1.01"}, "bader_charges_e": {"H138": 0.39, "N139": -1.2}, "homo_lumo_gap_eV": {"r²SCAN+rVV10": 6.21, "HSE06-D3(BJ)": 6.76}}]}, "structures": {"about": "Positions in Å of the reacting groups and the atoms that hold them, with the vacuum along +z. The minima and saddles are r²SCAN+rVV10's. The slab is periodic in its plane, so two bonded atoms may be printed a cell apart.", "the path's start": "O57 5.36 11.11 11.67; O78 3.88 13.10 12.42; Si81 5.20 12.25 12.80; O85 6.51 13.20 12.85; O117 4.97 11.60 14.27; C121 6.01 11.34 15.22; H125 6.74 10.63 14.82; H129 6.49 12.27 15.51; H133 5.53 10.90 16.10; F137 4.78 14.50 16.08; H138 4.01 13.84 16.01; N139 2.91 12.87 15.86; H140 2.49 12.55 16.72; H141 2.17 13.24 15.26; H142 3.31 12.08 15.36", "saddle 1": "O57 5.41 11.28 11.61; O78 3.91 13.09 12.45; Si81 5.26 12.30 12.93; O85 6.67 13.11 12.86; O117 5.03 11.16 14.09; C121 5.81 10.94 15.25; H125 6.65 10.28 15.01; H129 6.19 11.88 15.66; H133 5.18 10.45 15.99; F137 5.02 13.63 14.60; H138 3.93 13.25 15.04; N139 2.85 12.86 15.37; H140 2.78 12.72 16.37; H141 2.15 13.55 15.04; H142 2.64 11.98 14.88", "saddle 2": "O57 5.38 11.09 11.86; O78 4.24 13.23 12.17; Si81 5.34 12.29 13.02; O85 6.69 13.21 12.95; O117 6.08 10.98 14.16; C121 7.00 11.37 15.17; H125 7.98 11.52 14.71; H129 6.68 12.29 15.67; H133 7.09 10.56 15.90; F137 4.48 12.62 14.40; H138 4.05 9.83 16.16; N139 4.09 9.84 15.15; H140 5.15 10.45 14.67; H141 4.12 8.87 14.81; H142 3.23 10.27 14.80", "the path's end": "O57 5.36 11.10 11.74; O78 3.90 13.18 12.37; Si81 5.20 12.33 12.77; O85 6.51 13.26 12.85; O117 7.05 9.79 16.94; C121 7.66 10.88 16.29; H125 8.74 10.80 16.45; H129 7.48 10.89 15.21; H133 7.33 11.85 16.71; F137 4.97 11.78 14.23; H138 3.69 9.19 16.73; N139 4.32 9.76 16.17; H140 6.08 9.83 16.73; H141 4.37 9.34 15.24; H142 3.88 10.67 16.05"}, "notes_on_the_results": {"doubts": ["Si81–O117 parted between intermediate 3 and the path's end, where no saddle was located, so the saddles given are those of other parts of the step."]}, "run_times": ["search for the step's paths with the learned potential PET-MAD and D3(BJ) (142 atoms): 8,561 s on 16 vCPUs (AMD EPYC).", "starts for a second search with the learned potential PET-MAD and D3(BJ) (142 atoms): 467 s on 8 vCPUs (AMD EPYC).", "searches for saddles and their ends with a learned potential, and not DFT (142 atoms): 252 s on one shared H100.", "single points on a second search's paths with the learned potential PET-MAD and D3(BJ) (142 atoms): 458 s on 4 vCPUs (AMD EPYC).", "search for the lowest product with the learned potential PET-MAD and D3(BJ), 2 runs (138 to 142 atoms): 381 to 406 s each on 16 vCPUs (AMD EPYC).", "first guesses at the step's saddles with the learned potential PET-MAD and D3(BJ) (138 atoms): 239 s on 16 vCPUs (Intel Xeon).", "relaxations with a learned potential, and not DFT (132 atoms): 15 s on one shared H100.", "checks of the proposed structures with the learned potential PET-MAD and D3(BJ) (138 atoms): 84 s on 8 vCPUs (AMD EPYC).", "search for adsorbed complexes with the learned potential PET-MAD and D3(BJ), 2 runs (142 atoms): 781 to 813 s each on 16 vCPUs (Intel Xeon).", "single points of a molecule or a capped cluster in HSE06-D3(BJ), ωB97M-V, r²SCAN+rVV10, in a triple-zeta basis, in PySCF, 9 runs (2 to 18 atoms): 8 to 151 s each on 8 vCPUs (AMD EPYC, Intel Xeon).", "CCSD(T) of a molecule or a capped cluster in a triple-zeta basis, with MP2 in a quadruple-zeta one, in PySCF, 6 runs (2 to 12 atoms): 7 to 99 s each on 8 vCPUs (AMD EPYC, Intel Xeon).", "CCSD(T) of a molecule or a capped cluster in a triple-zeta basis, with MP2 in a quadruple-zeta one, in PySCF, 3 runs (18 atoms): 280 to 526 s each on 16 vCPUs (AMD EPYC, Intel Xeon)."]}